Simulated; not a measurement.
{"formula": "GaSb", "crystal": "GaSb", "space_group": "F-43m", "property": "how much a point defect lowers the lattice thermal conductivity", "of": {"defect": "Si on Sb's site", "site": "4c (0.25, 0.25, 0.25)", "charge": -1, "unpaired_electrons": 0, "guest's_distance_from_that_site_in_r²SCAN_Å": 0.0, "masses_amu": {"Si": 28.1, "Sb": 121.8}, "1e20_per_cm3_as_percent_of_the_atoms": 0.29}, "series": ["Defects on Sb's site in GaSb, at a charge of −1, as scatterers of heat", "Si on Sb's site in GaSb, at each charge, as a scatterer of heat", "Si on Sb's site in different crystals, at a charge of −1, as a scatterer of heat"], "method": {"programs": "VASP 6.6.1 for the forces, phono3py 4.13 for three-phonon scattering and the Boltzmann equation, FourPhonon 1.3 for four-phonon scattering, and our own scripts for the sum over the three lowest branches, isotope scattering (by Tamura's formula), relaxations, force constants and T-matrix", "steps": ["The defect's spin and starting structure were taken from a separate search of ours in VASP, among several structures. By that search's energies in r²SCAN+rVV10, set against HSE06's band edges, this is its stable charge for Fermi levels from 0.02 to 0.88 eV above the valence-band top, in a gap of 0.88 eV.", "It was relaxed in r²SCAN in supercells of 64 and 216 sites, and from r²SCAN's structure in HSE06 and in PBEsol in 64, each at that method's own lattice constants, in a uniform background charge. Since one k-point can distort a defect in the small supercell, r²SCAN relaxed it there with 4 symmetric ones, and the force that one alone then leaves was taken out of the other two methods' relaxations. Its distances and stretching constants are given for the large supercell in r²SCAN, and for the small one in the other two.", "In each of those, force constants were calculated for the guest and its first neighbours, and for any far-moved or spin-bearing atoms and their neighbours, by moves of ±0.02 Å, with symmetry used for equivalent atoms. In r²SCAN's small supercell that was done for the nearest 17 atoms, out to about the second neighbours, and every method takes the outer ones' part from there. HSE06 and PBEsol take the change from the small supercell to the large one from r²SCAN. Further out, to about 12 Å, the change in the force constants comes from the defect's strain and the pure crystal's third-order constants.", "Each phonon's rate of scattering is the T-matrix's, which holds to all orders for one defect in an endless crystal (after Mingo and others, 2010). It's averaged over the defect's orientations, multiplied by the concentration, and added to the phonon's other rates. A rate that is given for a frequency is a weighted mean over the phonons within about 12% of it, each scaled to it as the fourth power (or within about 20% and as the square, for the pure crystal's). So near a sharp resonance it can be far from the rate at that very frequency. Mass and bonds interfere, so their separate parts don't add up to the whole. A resonance here is a frequency at which one scattering channel's phase shift rises through an odd multiple of π/2, where that channel scatters as strongly as it can. It may be sharp or very broad, and is counted only if the shift goes on by at least 0.1π before it falls back. The shifts are found with the crystal's spectrum smoothed over about 0.2% of its highest frequency, so a resonance that needs a sharper feature of that spectrum, such as a flat band's edge, isn't counted. In 200 tests on coarser grids of frequencies and wavevectors, 96% gave the same result within 3%. In the others the lowest resonance moved by up to 60%, or was found on only one grid.", "The pure crystal was relaxed in each method, at 0 K and with no thermal expansion. HSE06's was relaxed in r²SCAN with the hybrid's change in the forces and stress added, as found in a supercell of 64 atoms.", "Its harmonic force constants come from moving each atom by ±0.02 Å, in r²SCAN in a supercell of 216 atoms. HSE06's and PBEsol's are those, plus the method's own difference from r²SCAN in 64 atoms. Each supercell has one k-point, away from Γ, and a cutoff of 420 eV. The host's Ga has its d shell in the PAW core. The dipoles' long-range part has VASP's Born charges in PBEsol, and the electronic permittivity in r²SCAN from our DFT code. It's multiplied by 1.07 in HSE06 and 0.92 in PBEsol, as fitted to their distant force constants.", "Its third- and fourth-order constants were fitted to the forces in small, randomly shaken supercells, in r²SCAN and in PBEsol. HSE06 has no fit of its own. It takes r²SCAN's, with the third order multiplied by 1.07, the ratio of the two methods' cubic forces in one shaken supercell.", "The conductivity is the lattice's alone, with three-phonon, four-phonon and natural isotope scattering, and is a mean over directions unless one is named. Relaxation times were summed over a mesh of 29,791 wavevectors, except in the three lowest branches, which our own script summed over 6,000 distinct ones that crowd towards Γ. There the three- and four-phonon rates are interpolated, with the three-phonon ones near Γ calculated on meshes two and four times as fine. For longer waves than were calculated, both are taken to fall as the square of the frequency. What the full solution of the Boltzmann equation adds to the relaxation times' result was taken from a mesh of 9,261 wavevectors, and the tunnelling between branches was added."], "known_error": "This method missed our pass mark against measurements at 300 K. For 11 impurities that give few free carriers, r²SCAN's added thermal resistivity is typically off by a factor of 1.6, either way, where the mark was 1.5. The worst three are off by 2.5 to 3, and the conductivity itself typically by 22%. Of 21 pairs of their samples that differ clearly, 15 are in the right order. A twelfth impurity gave no result. It's much worse for dopants that give free carriers. For five in Si, 3C-SiC and GaN, the measured added resistivity is typically four times r²SCAN's, and can be far more, probably because the carriers' own scattering is left out. So these values aren't those of a crystal with that many free carriers. The change in the force constants is cut off beyond the nearest atoms, in every method alike. Against r²SCAN's own forces for a frozen sound wave, on ten dopants, that put the bonds' part of the scattering off by about 10% in the middle of the acoustic band, and by a typical factor of 1.5 (2.7 at worst) at the lowest frequencies tested, either way. Against published calculations of 12 defects, r²SCAN's added resistivity is within 40% for nine. For three shallow dopants it's about two to four times smaller than theirs, which we haven't explained."}, "results": {"r²SCAN": {"mean_conductivity_at_300_K_without_free_carriers_W_per_m_K": {"pure": 36.0, "1e17 per cm³": 36.0, "1e18 per cm³": 35.8, "1e19 per cm³": 34.5, "1e20 per cm³": 26.5, "1e21 per cm³": 11.7}, "defects_per_cm3_that_lower_it_by": {"a tenth": 2.7e+19, "half": 3.6e+20}, "with_1e20_defects_per_cm3": {"fall_at_300_K_percent": 26, "added_thermal_resistivity_at_300_K_m_K_per_kW": 9.9, "conductivity_at_300_K_with_part_of_the_scattering_W_per_m_K": {"the change of mass alone": 28.0, "the change of the bonds alone": 33.1}, "other_conductivities_W_per_m_K": {"at 200 K": {"pure": 58.8, "with_defects": 38.1}, "at 400 K": {"pure": 25.2, "with_defects": 20.1}, "at 600 K": {"pure": 15.2, "with_defects": 13.1}, "with boundaries that limit free paths to 20 nm, at 300 K": {"pure": 4.6, "with_defects": 3.87}, "with boundaries that limit free paths to 100 nm, at 300 K": {"pure": 11.0, "with_defects": 8.37}, "with boundaries that limit free paths to 1000 nm, at 300 K": {"pure": 23.4, "with_defects": 17.1}}, "below_which_half_of_the_heat_is_carried_by_relaxation_times_at_300_K": {"frequency_THz": {"pure": 1.2}, "free_path_nm": {"pure": 530}}, "mean_scattering_rates_of_phonons_at_300_K_per_ns": {"0.5 THz": {"by_the_defects": 0.035, "by_their_mass_alone": 0.032, "by_their_bonds_alone": 0.0023, "in_the_pure_crystal": 1.8}, "1 THz": {"by_the_defects": 0.67, "by_their_mass_alone": 0.56, "by_their_bonds_alone": 0.09, "in_the_pure_crystal": 2.5}, "1.5 THz": {"by_the_defects": 7.6, "by_their_mass_alone": 5.3, "by_their_bonds_alone": 2.8, "in_the_pure_crystal": 15}, "2 THz": {"by_the_defects": 35, "by_their_mass_alone": 25, "by_their_bonds_alone": 9.8, "in_the_pure_crystal": 44}, "3 THz": {"by_the_defects": 23, "by_their_mass_alone": 14, "by_their_bonds_alone": 0.36, "in_the_pure_crystal": 50}}}, "lowest_resonance": {"frequency_THz": 2.7}, "the_guest's_neighbours": [{"to": "4 Ga", "distance_Å": 2.43, "stretching_constant_eV_per_Å2": 6.3}], "Sb's_neighbours_in_the_pure_crystal": [{"to": "4 Ga", "distance_Å": 2.66, "stretching_constant_eV_per_Å2": 5.1}], "principal_stiffnesses_against_moving_that_atom_alone_eV_per_Å2": {"Si": [10.8, 10.8, 10.8], "Sb in the pure crystal": [9.4, 9.4, 9.4]}}, "PBEsol": {"mean_conductivity_at_300_K_without_free_carriers_W_per_m_K": {"pure": 29.6, "1e17 per cm³": 29.6, "1e18 per cm³": 29.5, "1e19 per cm³": 28.4, "1e20 per cm³": 22.1, "1e21 per cm³": 10.4}, "defects_per_cm3_that_lower_it_by": {"a tenth": 2.9e+19, "half": 4e+20}, "with_1e20_defects_per_cm3": {"fall_at_300_K_percent": 25, "added_thermal_resistivity_at_300_K_m_K_per_kW": 11, "conductivity_at_300_K_with_part_of_the_scattering_W_per_m_K": {"the change of mass alone": 23.4, "the change of the bonds alone": 27.1}, "other_conductivities_W_per_m_K": {"at 200 K": {"pure": 49.8, "with_defects": 32.5}, "at 400 K": {"pure": 20.4, "with_defects": 16.5}, "at 600 K": {"pure": 11.8, "with_defects": 10.4}, "with boundaries that limit free paths to 20 nm, at 300 K": {"pure": 4.13, "with_defects": 3.52}, "with boundaries that limit free paths to 100 nm, at 300 K": {"pure": 9.46, "with_defects": 7.36}, "with boundaries that limit free paths to 1000 nm, at 300 K": {"pure": 19.6, "with_defects": 14.5}}, "below_which_half_of_the_heat_is_carried_by_relaxation_times_at_300_K": {"frequency_THz": {"pure": 1.2}, "free_path_nm": {"pure": 420}}, "mean_scattering_rates_of_phonons_at_300_K_per_ns": {"0.5 THz": {"by_the_defects": 0.043, "by_their_mass_alone": 0.038, "by_their_bonds_alone": 0.003, "in_the_pure_crystal": 1.9}, "1 THz": {"by_the_defects": 0.96, "by_their_mass_alone": 0.73, "by_their_bonds_alone": 0.18, "in_the_pure_crystal": 3.7}, "1.5 THz": {"by_the_defects": 11, "by_their_mass_alone": 7.5, "by_their_bonds_alone": 5.4, "in_the_pure_crystal": 24}, "2 THz": {"by_the_defects": 37, "by_their_mass_alone": 26, "by_their_bonds_alone": 5.2, "in_the_pure_crystal": 53}, "3 THz": {"by_the_defects": 17, "by_their_mass_alone": 12, "by_their_bonds_alone": 0.5, "in_the_pure_crystal": 98}}}, "lowest_resonance": {"frequency_THz": 2.4}, "the_guest's_neighbours": [{"to": "4 Ga", "distance_Å": 2.43, "stretching_constant_eV_per_Å2": 6.2}], "Sb's_neighbours_in_the_pure_crystal": [{"to": "4 Ga", "distance_Å": 2.65, "stretching_constant_eV_per_Å2": 5.1}], "principal_stiffnesses_against_moving_that_atom_alone_eV_per_Å2": {"Si": [10.4, 10.4, 10.4], "Sb in the pure crystal": [9.0, 9.0, 9.0]}}}, "structure": {"host": {"cell_in_Å": {"r²SCAN": {"a": 6.136}, "PBEsol": {"a": 6.127}}, "sites_in_r²SCAN": [["Ga", "4a", 0.0, 0.0, 0.0], ["Sb", "4c", 0.25, 0.25, 0.25]], "starting_structure": "a calculated one from the Materials Project"}, "the_guest's_place_in_r²SCAN_as_fractions_of_the_cell": [0.25, 0.25, 0.25], "nearby_atoms_in_r²SCAN_in_Å_from_the_guest_with_x_along_a_and_y_in_the_plane_of_a_and_b": [["Si", 0.0, 0.0, 0.0], ["Ga", -1.4, -1.4, -1.41], ["Ga", 1.4, 1.4, -1.4], ["Ga", 1.41, -1.4, 1.4], ["Ga", -1.4, 1.41, 1.4], ["Sb", -3.03, -3.03, -0.02], ["Sb", -3.03, 0.02, 3.03], ["Sb", 3.03, 3.03, -0.02], ["Sb", -3.03, -0.01, -3.03], ["Sb", 0.02, 3.03, -3.03], ["Sb", 3.03, -0.01, 3.03], ["Sb", 0.02, -3.03, 3.03], ["Sb", 3.03, -3.03, 0.02], ["Sb", -0.02, -3.03, -3.03], ["Sb", 3.03, 0.02, -3.03], ["Sb", -3.03, 3.03, 0.02], ["Sb", -0.02, 3.03, 3.03]]}, "notes": {"on all the methods": ["These values are for this defect alone, spread at random, with no clusters or precipitates. The higher concentrations may be far more than the crystal can dissolve.", "A charged defect comes with free carriers or with other defects that balance its charge, and their own scattering is left out, as is any heat that carriers conduct. For a shallow dopant, the free carriers can scatter more than the dopant does.", "The charge's pull on the ions is included only within the supercell. In 16 tests in r²SCAN, carrying it on to 11 Å by Coulomb's law typically raised the added resistivity by about 10% (from −4 to +21%), so it's probably a little low here, unless other charges screen that pull. The rates at the lowest frequencies typically rose by half, and at most nearly threefold, while some others fell. In 56 more tests it moved the lowest resonance by over 10% in about a tenth, and at most by a factor of two.", "Spin–orbit coupling is left out.", "In r²SCAN, the added resistivity at 1e20 per cm³ changes by 1.2% without the finest mesh of wavevectors, by relaxation times, and by 3.5% if the second neighbours' own force constants come from the strain alone.", "The pure crystal's band gap closes, or nearly so, at Γ in PBEsol. The supercells' k-points avoid Γ, and have a gap.", "The pure crystal's own force constants and scattering rates were calculated once beforehand, in 258 core-hours, which the runs below leave out.", "VASP prints its BRMIX warning once in a charged cell's first, rough run, since that starts from neutral atoms' density. That one is harmless."]}, "run_times": ["r²SCAN relaxation in VASP, 3 runs (64 to 216 atoms): 367 to 1,511 s each on 32 vCPUs (AMD EPYC, Intel Xeon).", "r²SCAN relaxation in VASP (64 atoms): 69 s on 16 vCPUs (AMD EPYC).", "r²SCAN force constants in VASP (64 atoms): 1,070 s on 16 vCPUs (AMD EPYC).", "the change in the force constants, and the supercell's stability, 4 runs: 1 to 2 s each on 4 vCPUs (Intel Xeon).", "r²SCAN force constants in VASP, 2 runs (216 atoms): 1,768 to 1,981 s each on 32 vCPUs (Intel Xeon).", "the T-matrix, and the Boltzmann equation in phono3py, 3 runs: 282 to 438 s each on 16 vCPUs (AMD EPYC, Intel Xeon).", "the scattering's phase shifts, for any resonances, 3 runs: 84 to 92 s each on 16 vCPUs (AMD EPYC, Intel Xeon).", "HSE06 relaxation in VASP (64 atoms): 567 s on 16 vCPUs (AMD EPYC).", "HSE06 force constants in VASP (64 atoms): 994 s on 16 vCPUs (Intel Xeon).", "PBEsol relaxation in VASP (64 atoms): 70 s on 16 vCPUs (Intel Xeon).", "PBEsol force constants in VASP (64 atoms): 196 s on 16 vCPUs (AMD EPYC)."]}